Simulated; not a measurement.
{"formula": "MoO3", "space_group": "Pna2_1", "property": "surface energy and band edges", "of": {"face": "(0 1 0)", "termination": "O, with O at 0.31 Å beneath it as cut"}, "method": {"name": "r²SCAN on a slab", "program": "dft"}, "notes": ["The cut isn't flat, but goes round some atoms.", "The cut breaks 10.0 Mo–O (2.24 to 2.26 Å) bonds per nm², for the two new faces together.", "The slab is bare and stoichiometric. A learned potential (PET-OMat) chose its cut and starting positions, from which r²SCAN relaxed it.", "The remaining notes are on the crystal's structure and ground state.", "The gap in r²SCAN is typically 20 to 30% too narrow, by our tests."], "caution": "Some of these results are doubtful; see the notes after them.", "structure": {"cell": {"a": 5.587, "b": 5.423, "c": 7.164}, "sites": [["Mo", "4a", 0.0834, 0.006, 0], ["O", "4a", 0.0083, 0.9309, 0.2479], ["O", "4a", 0.1987, 0.2867, 0.4594], ["O", "4a", 0.2512, 0.7711, 0.5362]], "relaxed_in": "r²SCAN", "starting_structure": "a calculated one from the Alexandria database", "slab": {"atoms": 32, "thickness_A": 10.8, "surface_cell": {"a": 5.59, "b": 7.16, "gamma": 90.0}}}, "values": {"surface_energy_J_per_m2": null, "ionisation_energy_eV": null, "electron_affinity_eV": null}, "ground_state": {"method": "r²SCAN", "program": "dft", "energy_above_hull_meV_per_atom": 0, "magnetic_order": "none"}, "notes_on_the_results": {"notes": ["More than 3.5 Å below the face, neighbouring atoms move 0.5 Å against each other as the slab relaxes, so it may no longer be a piece of this crystal. So its figures are unreliable, and none is given as a value."], "on_the_method": {"known_error": "None applies, since it gives no value."}}, "run_times": {"this_property": ["The learned potential PET-OMat, first guess at the structure, which DFT may not use (16 atoms): 9 s on 4 vCPUs (Intel Xeon).", "The learned potential PET-OMat, screening and relaxations of candidate slabs, 3 runs (at most 128 atoms): from 1.8 min (1 face) to 8.6 min (12 faces) on 16 vCPUs (Intel Xeon), summing to 12 min.", "r²SCAN relaxation in a fixed cell, 7 runs (9 k-points, cell with vacuum): from 20 s (32 atoms, 6 steps) to 80 s (80 atoms, 8 steps) on 16 vCPUs (AMD EPYC), summing to 5.0 min.", "r²SCAN single point, 5 runs (cell with vacuum): from 20 s (48 atoms, 9 k-points) to 33 s (80 atoms, 9 k-points) on 16 vCPUs, summing to 2.2 min.", "r²SCAN single point, 8 runs: from 14 s (16 atoms, 60 k-points) to 49 s (32 atoms, 12 k-points, cell with vacuum) on 4 vCPUs (AMD EPYC), summing to 4.2 min.", "r²SCAN single point with band energies, 3 runs (cell with vacuum): from 61 s (48 atoms, 12 k-points, bands at 29 k-points) to 84 s (80 atoms, 9 k-points, bands at 16 k-points) on 16 vCPUs, summing to 3.7 min.", "r²SCAN single point with band energies, 2 runs (16 atoms, bands at 1 k-point): 10 s (32 k-points) and 13 s (54 k-points) on 4 vCPUs (AMD EPYC).", "HSE06 single point with band energies (16 atoms, 54 k-points, bands at 3 k-points): 40 s on 16 vCPUs (AMD EPYC).", "HSE06 single point, 3 runs (cell with vacuum): from 3.5 min (32 atoms, 6 k-points) to 10 min (48 atoms, 4 k-points) on 16 vCPUs, summing to 22 min.", "Together these used 12 vCPU-hours.", "These runs were for 4 cuts of its faces together."]}}